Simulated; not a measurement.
{"formula": "SrScSb", "space_group": "P4/nmm", "property": "Mössbauer parameters", "of": {"nucleus": "121Sb"}, "method": {"name": "r²SCAN+rVV10", "program": "dft", "known_error": "In our tests its isomer shifts missed 16 measured ones by 0.5 mm/s on average, and its quadrupole couplings missed 83 measured ones of various elements, three of them Sb's, by 10% in the median."}, "notes": ["The parameters are for atoms at rest. Velocities are for the γ ray of 37.13 keV. The coupling is eQVzz, for the ground level's tabulated quadrupole moment Q of −543 mb (Stone, IAEA, INDC(NDS)-0833, 2021).", "The hyperfine field rests on the calculated magnetic order, leaves out its orbital and dipolar parts, and isn't given as a value. At Sb in Pd₂MnSb it was 15% too large (Phys. Rev. C 13, OSTI 7362589).", "The isomer shift is against InSb, from the density at the nucleus by a straight line that is fitted to the measured shifts of 16 sites. In our tests that line put InSb itself at +0.47 mm/s, and not at zero. How well it ranks similar crystals hasn't been tested.", "Spin–orbit coupling is left out, which can move the gradients at and beside Sb. In our tests it moved some heavy elements' by next to nothing, and Bi's in Bi₂Se₃ by over half.", "The gradients are those of the magnetic state, whose order, uneven filling of the orbitals or slight distortion can give a site a gradient or an asymmetry that the structure's symmetry forbids.", "The remaining notes are on the crystal's structure and ground state.", "r²SCAN+rVV10 can give a metal moments that are too large, or that the real one lacks, and can choose the wrong order."], "values": {"sites": {"Sb": {"isomer_shift_mm_per_s": 1.75, "quadrupole_coupling_mm_per_s": -1.73, "Vzz_1e21_V_per_m2": 3.94, "asymmetry": 0, "Vzz_axis": "along c", "contact_hyperfine_field_T": null}}}, "structure": {"origin_choice": 2, "cell": {"a": 4.599, "c": 8.46}, "sites": [["Sr", "2c", 0.25, 0.25, 0.3492], ["Sc", "2a", 0.75, 0.25, 0], ["Sb", "2c", 0.25, 0.25, 0.7603]], "relaxed_in": "r²SCAN+rVV10", "starting_structure": "a calculated one from the Alexandria database"}, "ground_state": {"method": "r²SCAN+rVV10", "program": "dft", "energy_above_hull_meV_per_atom": 60, "magnetic_order": "ferromagnetic"}, "notes_on_the_results": {"notes": ["At Sb the calculation gives a contact hyperfine field of −0.2 T, counted as positive along the crystal's net spin moment.", "By Löwdin's projections, Sb's valence shell holds 1.48 s and 4.04 p electrons, of which the p orbital along the axis of Vzz holds 1.34 electrons, and the two across it 1.35 each on average. These counts move charge from anions to cations, so they compare only between sites with like neighbours, and to about 0.03 electron. In our tests an imbalance of under 0.2 electron followed the gradient poorly. In a few test crystals an s electron was worth about −19 mm/s of shift, and a p electron +1."]}, "run_times": {"this_property": ["r²SCAN+rVV10 single point with electric field gradients, 2 runs (6 atoms, spin-polarised): 50 s (980 k-points) and 98 s (2,250 k-points) on 16 vCPUs (Intel Xeon).", "r²SCAN+rVV10 single point (6 atoms, 512 k-points, spin-polarised): 2.7 min on 4 vCPUs (Intel Xeon).", "Together these used 50 vCPU-minutes."]}}